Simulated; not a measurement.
{"formula": "K4ThPu3Se8", "space_group": "R-3m", "property": "plasma frequency and Fermi velocity", "method": {"name": "r²SCAN+rVV10", "program": "The DFT code and BoltzTraP2 26.3.1", "known_error": "In our tests on 28 metals, its plasma frequencies missed the measured ones by 13% in the median and were mostly too high, most of all in the magnets Fe and FeSn, at 1.7 and 2.6 times the measured."}, "notes": ["BoltzTraP2 interpolated the bands from 146 irreducible k-points. The sums over the Fermi surface are at 300 K, without spin–orbit coupling. The plasma frequency is Drude's, unscreened. All electrons are taken to have one mean free path λ, which isn't calculated. Correlations that make electrons heavier are left out.", "In reality an actinide's 5f bands are much changed by spin–orbit coupling and by correlation, which are left out, so these figures are only a rough guide wherever those bands reach the Fermi level.", "These are the figures of the magnetic order that is given, and can change much with that order.", "The remaining notes are on the crystal's structure and ground state.", "A partly filled 5f shell has several states in r²SCAN, and a calculation can end in one that is up to 0.1 eV per atom above the lowest, with another gap and another ranking of the magnetic orders. In our tests, r²SCAN's volumes for metals with moments on plutonium ran from 6% too small to 10% too large.", "The ground state's moments on plutonium are the spins alone, without the orbital moments that spin–orbit coupling brings. The real moments on plutonium, and their order, may be quite different, and in many such metals they vanish.", "r²SCAN+rVV10 can give a metal moments that are too large, or that the real one lacks, and can choose the wrong order."], "caution": "Some of these results are doubtful; see the notes after them.", "values": {"plasma_frequency_eV": 0.32, "rms_fermi_velocity_1e5_m_per_s": 0.4, "resistivity_times_mean_free_path_1e-16_ohm_m2": 236, "lowest_plasma_frequency_eV": 0.12, "highest_plasma_frequency_eV": 0.38, "resistivity_times_mean_free_path_along_best_axis_1e-16_ohm_m2": 168, "resistivity_times_mean_free_path_along_worst_axis_1e-16_ohm_m2": null, "spin_polarisation_of_current_percent": 100}, "structure": {"cell": {"a": 8.641, "c": 22.58}, "sites": [["K", "3a", 0, 0, 0], ["K", "9e", 0.5, 0, 0], ["Th", "3b", 0, 0, 0.5], ["Pu", "9d", 0.5, 0, 0.5], ["Se", "6c", 0, 0, 0.2372], ["Se", "18h", 0.1638, 0.8362, 0.5707]], "relaxed_in": "r²SCAN+rVV10", "starting_structure": "a calculated one from the Alexandria database"}, "ground_state": {"method": "r²SCAN+rVV10", "program": "dft", "energy_above_hull_meV_per_atom": 0, "magnetic_order": "ferromagnetic", "kind_of_order_is_decided_in_this_method": false}, "notes_on_the_results": {"notes": ["The plasma frequency is 0.38 eV in the ab plane and 0.12 along c, with a root mean square of 0.32.", "The resistivity times λ is 168 × 10⁻¹⁶ Ω m² in the ab plane and 1300 along c, with a harmonic mean of 236. A product of over 999 isn't given as a value, since it is only rough, and the k-mesh's noise can make it far too low.", "The mean plasma frequency is 0.32 eV for the majority spin and 0.00 eV for the minority spin, which add in squares. In these sums the two spins have 0.73 and 0.00 states per eV and atom. With one relaxation time, the current's spin polarisation is 100%, in favour of the majority spin.", "A plasma frequency under 0.2 eV may be mostly the k-mesh's noise.", "The remaining notes are on the crystal's structure and ground state.", "The magnetic order is undecided, since the lowest states are too close to rank with confidence.", "The ground state's Fermi level lies less than 0.1 eV above a gap of about 0.5 eV, with 1 electron between them for every 16 atoms. DFT can miss strong correlation in the 5f bands of plutonium, so the real states at the Fermi level may be quite different."]}, "run_times": {"this_property": ["r²SCAN+rVV10 single point with band energies, 5 runs (16 atoms, 8×8×8 k-mesh, spin-polarised): from 4.0 min (bands at 28 k-points) to 8.9 min (bands at 320 k-points) on 16 vCPUs (Intel Xeon), summing to 32 min.", "BoltzTraP2, band interpolation and Boltzmann transport, 3 runs (16 atoms, 8 bands): from 3 s (28 irreducible k-points) to 3 s (146 irreducible k-points) on 4 vCPUs (AMD EPYC), summing to 9 s.", "Together these used 8.5 vCPU-hours."]}}